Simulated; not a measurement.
{"formula": "ZnNiO2", "space_group": "R-3m", "property": "quasiparticle band gap", "method": {"name": "G₀W₀ from r²SCAN, without phonons or spin–orbit coupling, but for the values that name the coupling", "program": "VASP 6.6.1", "known_error": "In our tests on 16 magnetic insulators of 3d metals, G₀W₀ from r²SCAN missed the measured gap, mostly an optical one, by 0.35 eV on average and by 1.1 at worst, and was usually too narrow."}, "notes": ["The d orbitals of Ni are filled as in the ground state, but neither r²SCAN nor G₀W₀ has a U.", "Whether the gap is direct is judged in the zone of the magnetic cell, which is twice as large as the crystal's primitive cell and folds its bands.", "Excitations within a partly filled d shell can absorb light far below this gap.", "VASP gives the quasiparticle levels, in the ground state's magnetic order, and our own scripts extrapolate them in k-points and basis and interpolate them between k-points.", "The remaining notes are on the crystal's structure and ground state.", "r²SCAN+U can choose the wrong magnetic order, or give one to a crystal that really has none."], "caution": "Some of these results are doubtful; see the notes after them.", "structure": {"cell": {"a": 2.991, "c": 14.633}, "sites": [["Zn", "3a", 0, 0, 0], ["Ni", "3b", 0, 0, 0.5], ["O", "6c", 0, 0, 0.2488]], "relaxed_in": "r²SCAN+U (U = 2.4 eV on Ni)", "starting_structure": "a calculated one from the Alexandria database"}, "values": {"band_gap_eV": 2.95, "gap_type": "direct, or nearly so", "least_direct_gap_eV": 2.95, "numerical_error_eV": 0.09, "band_gap_with_spin_orbit_eV": 2.95, "band_gap_in_r²SCAN_eV": 1.93, "quasiparticle_weight_at_valence_top": 0.73, "quasiparticle_weight_at_conduction_bottom": 0.81}, "ground_state": {"method": "r²SCAN+U", "program": "our DFT code", "energy_above_hull_meV_per_atom": 61, "band_gap_eV": 2.27, "magnetic_order": "antiferromagnetic"}, "notes_on_the_results": {"notes": ["Other k-points, in another valley or along a flat band, lie so near an edge in energy that whether the gap is direct is too close to tell.", "By their charge within the atoms' spheres, the states at the top are 49% O p and 36% Ni d, and those at the bottom 26% O s, 15% Zn s and 11% Ni s. At the k-points that were calculated, the lowest empty level with 35% or more of its charge in d orbitals lies 1.37 eV above the bottom. It has 74% in them, with most on Ni. In r²SCAN that margin is 0.50 eV. In these runs r²SCAN's own gap is 1.93 eV, and these two states lie 1.97 eV apart in it. The electrons' permittivity ε∞, in the RPA on r²SCAN's orbitals, is 5.6 on the finest mesh. The quasiparticles' weights Z are 0.73 at the top and 0.81 at the bottom.", "Convergence: meshes of 16 and 32 k-points, with the screening and the empty bands cut off at 100 eV, put the two edge states 2.85 eV apart. Extrapolating the mesh changes that by 0.00 eV, and extrapolating the basis by +0.10 eV. These steps are numerical, and only their sum is G₀W₀'s gap. The basis's effect was found on a coarse mesh, with cutoffs of up to 400 eV, and carried to these states by a fit on their orbitals. The gap's numerical error is about ±0.09 eV, mostly from the basis.", "With spin–orbit coupling and the spins along c, the gap is 2.95 eV and the lowest empty d level lies 1.37 eV above the bottom. The shifts are those of like states in self-consistent r²SCAN+U, at the edges' k-points and others near them in energy. That run has a U of 4 eV, starts from the collinear filling of the d orbitals, and tries no other."]}, "run_times": {"this_property": ["Our DFT code, r²SCAN+U single point with band energies (8 atoms, 675 k-points, bands at 4 k-points, spin-polarised): 15 s on 4 vCPUs (Intel Xeon)."]}}